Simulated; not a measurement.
{"step": "SiHCl3* → SiCl3* + H*", "covered_by": "N(CH3)2*, 6 in the cell, or 3.9 a nm²", "face": "TaSi₂(10-12)", "about": "Part of a network of reactions for the thermal atomic layer deposition of TaSi2 on itself. The slab was cut from the crystal at rev-vdW-DF2's lattice (a = 4.800, c = 6.586 Å), and is 7.6 Å thick, with its lowest 52% of atoms held and Si outermost. In rev-vdW-DF2 it had the lowest surface energy of 24 endings of 6 low-index faces that aren't polar, each in its smallest cell, at chemical potentials midway between those of the film's equilibria with its two neighbouring solids. In rev-vdW-DF2's tests of this slab with Cl, CO and an adatom, a finer k-mesh than the energies' moved an energy of adsorption by up to 0.009 eV (0.6%), a wider cell (where the site was the same) by 0.01 eV (0.7%), and more held layers by 0.06 eV (3.8%), where the percentages are of those energies' mean size.", "method": "Plane-wave PAW DFT in our DFT code. rev-vdW-DF2 made the structures and vibrations, from starts that learned potentials proposed, and r²SCAN+rVV10, optB88-vdW and RPBE are single points on those structures. optB88-vdW is close kin to rev-vdW-DF2, so their agreement shows little. RPBE has no dispersion, so it binds large fragments too weakly, to the slab and to each other. A star marks what is adsorbed. Energies are electronic, with no zero-point energy unless they say so. PET-MAD ran with D3 dispersion. The slab is Ta27Si60, with its lowest 45 atoms held, in a cell of 1.53 nm² by 27.5 Å, with a dipole correction. Its k-mesh is 2×2 shifted for structures and 3×3 shifted for energies, which are extrapolated from a Gaussian smearing of 0.2 eV. Each energy had a search for lower electronic states. rev-vdW-DF2's also tested for a magnet, and the other methods have spin only where it found one. In a bond or a structure the slab's atoms are marked (s) and the layer's (l), and z is from the slab's highest atom under the layer alone. Atoms count as bonded within 1.22 times the sum of their covalent radii plus 0.1 Å, and hollows of different stacking aren't told apart. Wavenumbers are with the slab held still, so by the reduced mass the stretch of a bond to one of its atoms is too low, by up to about half where that atom is much the lighter. The layer is held still too, so the stretch of a heavy atom's bond to one of its light atoms can be several times too low. The layer's copies are spectators, and whatever the equation names is added to them. Every structure has that same count, which stay whole on the slab but are arranged anew, and its energy is taken against the layer alone, as its own search arranged it, which needn't be the lowest way. What is added can squeeze the spectators into the rest of a small cell, which can cost more than on a wide face at this coverage. Only a metal atom that is added, bare or in a complex, may bond to spectators, and not if one of its ligands is their like. Any other bond to one counts as another species, and so as another step. Whether such a layer would form, or last at a process's temperature, isn't tested here. Each reactant and product is at its lowest found, in a cell of its own with the whole layer. But SiHCl3* was sought by landing the free molecule, so a lower form may lie behind a barrier. A path may pass through such a form, and the values still count from the given one.", "the_layer_alone_in_rev-vdW-DF2": {"copies_by_their_bonds": {"N to 1 Si and 1 Ta": 3, "N to 1 Si": 3}}, "search": "The learned potential PET-MAD began 18 scans and 40 guesses with the bonds half made, tried tops in 80 further arrangements of the spectators, and refined the lowest. DFT tried 2 of its lowest paths, and a lower one may exist. Moves between sites, of the spectators too, are taken to be faster than the step.", "known_errors": ["Against 15 barriers of small molecules on Ru, Rh, Ir and NiAl, derived from measurements (three are those of functionals that match molecular beams, one of them RPBE), the mean absolute error was 0.41 eV (46% of the mean size) in rev-vdW-DF2, 0.50 (55%) in r²SCAN+rVV10, 0.35 (39%) in optB88-vdW and 0.16 (18%) in RPBE. On average rev-vdW-DF2 put the 7 from the gas 0.56 eV (77%) too low, the 5 splittings on the surface 0.29 eV (31%) too low and the 3 recombinations 0.28 eV (22%) too high. In rev-vdW-DF2, 29 differences between them of over 0.2 eV (0.87 on average) were 58% off, and 86% had the right sign. So rev-vdW-DF2 missed our pass mark (0.2 eV and 25%, with differences under 50% off and 85% right in sign). RPBE met it. Trends between faces are barely tested. No measured case had a halogen, a precursor or a large ligand, or was on Mo or a silicide.", "That check is of clean faces. Among spectators only two values were checked, water's binding among O on Ru and CO's barrier to burning among O on Rh (with 0.44 of a layer, against the measured 0.5), and the mean absolute error was 0.18 eV (20% of the mean size) in rev-vdW-DF2, 0.33 (37%) in r²SCAN+rVV10, 0.18 (21%) in optB88-vdW and 0.27 (30%) in RPBE. These are too few for a pass.", "A lower arrangement may exist. A fragment that is no step's reactant has seldom had such a start.", "Of 161 random states and tops on covered faces, a search twice as long from another seed found one lower by over 0.1 eV for 29 (18%), by 1.12 eV at most, and only a higher one for 25. It found one for 1 of the 2 that had none.", "In 14 random cases with no spin in the narrower cells, VASP's r²SCAN+rVV10 gave the saddles' heights over their two ends within 0.008 eV of this program's on average (1.0% of their mean size), and 0.04 eV at worst."], "outcome": "The top is a saddle that was converged on DFT's forces, with a negative curvature along its mode. DFT relaxations from its two sides gave the structures before and after it. Those could stop at 0.05 eV/Å, so either may be a shelf and no true minimum.", "top_above_the_reactants_eV": {"covered": {"r²SCAN+rVV10": 1.33, "RPBE": 1.91}}, "top_above_the_free_molecule_eV": {"covered": {"r²SCAN+rVV10": 0.98, "optB88-vdW": 0.75, "RPBE": 2.09, "signs": "agree"}}, "rates": {"about": "By transition-state theory, at kT/h over the highest in free energy of the top and the two sides, with no tunnelling, diffusion or count of equivalent paths. Where two fragments meet, a constant is per site, and is to be multiplied by both coverages. The adsorbate's atoms vibrate harmonically on a rigid slab, with imaginary modes and those under 50 cm⁻¹ raised to that, which understates the entropy of what is loosely bound. They leave out the layer's own vibrations and the entropy of its arrangements. The products apart have no energy here, so no rise to them is counted.", "°C": [200, 300, 400], "forward": {"rev-vdW-DF2_zero_point_change_to_the_top_eV": -0.14, "rev-vdW-DF2_prefactor_over_the_top_at_300_°C_per_s": "1.8e+12", "log10_rate_constant_per_s": {"rev-vdW-DF2": [0.6, 2.7, 4.2], "r²SCAN+rVV10": [-0.5, 1.8, 3.4], "optB88-vdW": [0.6, 2.7, 4.2], "RPBE": [-6.6, -3.2, -0.9], "range": [7.2, 5.9, 5.1], "range_without_RPBE": [1.1, 0.9, 0.8]}}, "from_the_gas": {"about": "Of an ideal gas that is trapped at every collision, and then either leaves or takes this step, on 15 sites a nm². It assumes a free way to where the path begins, which may be a ready hole in the layer, so the real chance may be orders of magnitude lower.", "collisions_per_site_and_s_at_10_Pa": [6900.0, 6300.0, 5800.0], "log10_chance_per_collision_if_the_way_in_is_free": {"rev-vdW-DF2": [-12.3, -10.6, -9.4], "r²SCAN+rVV10": [-13.3, -11.4, -10.1], "optB88-vdW": [-10.8, -9.4, -8.4], "RPBE": [-25.1, -21.2, -18.4], "range": [14.3, 11.8, 10.0], "range_without_RPBE": [2.5, 2.0, 1.7]}}}, "in_rev-vdW-DF2": {"apart": {"SiHCl3*": "it lies clear of the slab", "H*": "H to 2 Ta"}, "along_the_path": {"before": {"eV_against_the_top_on_the_structures_mesh": -1.25, "parting_Si2–H3_Å": 1.48, "bonded": "it lies clear of the slab"}, "top": {"eV_against_the_top_on_the_structures_mesh": 0.0, "parting_Si2–H3_Å": 2.1, "bonded": "H to 1 Si"}, "after": {"eV_against_the_top_on_the_structures_mesh": -0.47, "parting_Si2–H3_Å": 3.83, "bonded": "H to 1 Si and 1 Ta"}}, "at_the_top": {"bonds_to_the_slab_Å": {"H3–Si(s)": [1.85]}, "own_bonds_Å": {"Cl1–Si2": 2.14, "Si2–Cl4": 2.13, "Si2–Cl5": 2.16}, "bader_charge_e": -0.6, "bader_charges_e": {"Cl1": -0.73, "Si2": 1.79, "H3": -0.2, "Cl4": -0.73, "Cl5": -0.72}, "work_function_eV": {"the_layer_alone": 3.4, "with_it": 4.55}, "wavenumbers_cm-1": "850i 50 68 77 84 85 95 163 173 228 419 431 452 703 869", "to_the_nearest_spectators_Å": ["Si2–H(l) 2.48", "Cl5–H(l) 2.52", "Cl4–H(l) 2.81"]}}, "notes": ["On the clean face's lowest proposed path DFT found no saddle, as it only falls towards the products, so there is no top to compare.", "In RPBE the reactant lies above the free molecule at this structure, so barriers and rates from that state mean little there."], "doubts": ["Some of these results are doubtful; see the notes after them."], "notes_on_the_results": {"doubts": ["In rev-vdW-DF2 3 of 5 starts of SiHCl3* on the clean face didn't stay as they were. The lowest of those became SiCl3* + H*, 0.55 eV below the given state, which may be short-lived.", "H*, with the layer, moves an atom of the slab by about 1.41 Å, so it doesn't simply lie on the face as that was cut.", "Past the top one product has yet to bond to the surface. DFT didn't follow the rest of the way, so the barrier may be too low."]}, "run_times": ["a search for a fragment's layers with the learned potential PET-MAD (195 atoms): 5,855 s on 16 vCPUs (Intel Xeon).", "anneals by molecular dynamics, and relaxations with a learned potential, and not DFT (141 atoms): 106 s on one shared H100.", "relaxations with a learned potential, and not DFT (141 atoms): 1 s on one shared H100.", "rev-vdW-DF2 relaxation of a slab in our DFT code, 4 runs (141 atoms): 194 to 355 s each on 16 vCPUs (AMD EPYC).", "rev-vdW-DF2 single point on a slab in our DFT code, with a search for lower electronic states, 4 runs (141 to 146 atoms): 49 to 672 s each on 16 vCPUs (AMD EPYC, Intel Xeon).", "a search for a fragment's poses with the learned potential PET-MAD (92 atoms): 491 s on 16 vCPUs (AMD EPYC).", "a search for a step's saddles with the learned potential PET-MAD, 2 runs (92 to 146 atoms): 1,798 to 3,210 s each on 16 vCPUs (AMD EPYC, Intel Xeon).", "a search for a fragment's poses among spectators with the learned potential PET-MAD (146 atoms): 621 s on 16 vCPUs (AMD EPYC).", "rev-vdW-DF2 search for a saddle and its ends in our DFT code, with the learned potential PET-MAD choosing the steps (146 atoms): 6,282 s on 16 vCPUs (Intel Xeon).", "r²SCAN+rVV10 single point on a slab in our DFT code, with a search for lower electronic states, 2 runs (141 to 146 atoms): 226 to 416 s each on 16 vCPUs (AMD EPYC, Intel Xeon).", "optB88-vdW single point on a slab in our DFT code, with a search for lower electronic states, 2 runs (141 to 146 atoms): 87 to 170 s each on 16 vCPUs (AMD EPYC, Intel Xeon).", "RPBE single point on a slab in our DFT code, with a search for lower electronic states, 2 runs (141 to 146 atoms): 102 to 222 s each on 16 vCPUs (Intel Xeon).", "rev-vdW-DF2 force constants of an adsorbate by finite differences in our DFT code (146 atoms): 1,054 s on 16 vCPUs (Intel Xeon)."]}